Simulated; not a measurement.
{"formula": "CsAuCl3", "space_group": "I4/mmm", "property": "the band gap in LAK, TASK, mTASK or HLE17, semilocal stand-ins for a hybrid", "method": {"name": "a meta-GGA made for gaps, starting from the crystal as relaxed in r²SCAN+rVV10", "program": "VASP 6.6.1", "settings": {"functional": "TASK"}, "run_in": "TASK", "in_general": "Each meta-GGA is self-consistent on the ground state's structure and magnetic order, without spin–orbit coupling. In our tests against measured gaps, mean errors for s–p semiconductors and wide-gap insulators were: TASK +0.1 and −0.5 eV, mTASK +0.4 and +0.5, LAK −0.2 and −2.4, HLE17 −0.3 and −1.7, and r²SCAN −0.6 and −2.5. All were low for oxides with empty d shells, and TASK averaged −0.7 in oxides and fluorides. VASP gives the levels, and our own scripts find the band edges. Any check in GPAW calls Libxc through a wrapper of our own for LAK and HLE17, and makes some of its PAW files afresh."}, "structure": {"cell": {"a": 7.342, "c": 10.799}, "sites": [["Cs", "4d", 0, 0.5, 0.25], ["Au", "2a", 0, 0, 0], ["Au", "2b", 0, 0, 0.5], ["Cl", "4e", 0, 0, 0.2143], ["Cl", "8h", 0.2744, 0.2744, 0]], "relaxed_in": "r²SCAN+rVV10", "starting_structure": "a measured one from the Crystallography Open Database"}, "values": {"band_gap_in_TASK_in_eV": 0.62, "excess_of_the_least_direct_gap_over_the_band_gap_in_TASK_in_eV": 0.04}, "notes_on_the_results": {"notes": ["Band gap in TASK, by VASP, on the structure that r²SCAN+rVV10 gave: 0.62 eV, indirect, from a point near k = (0.4, 0, 0) to the zone-boundary point k = (0.5, 0, 0.5). The least direct gap is 0.66 eV, at a point near k = (0.47, 0, 0). Here k is in the reciprocal axes of the conventional cell.", "Band gap in r²SCAN+rVV10 itself, by our DFT code in the ground state: 0.55 eV, indirect, from a point near k = (0.4, 0, 0) to a point near k = (0.5, 0, 0)."]}, "run_times": {"this_calculation": ["VASP, TASK ground state and band-edge search (10 atoms, 75 k-points): 5.7 min on 16 vCPUs (AMD EPYC)."]}}